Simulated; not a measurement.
{"material": "PbHf₀.₅Sn₀.₅O₃/SrTiO₃ on KNbO₃(001)", "family": "junctions of perovskite oxides", "design": {"substrate": "KNbO3", "face": "001", "first": "PbHf0.5Sn0.5O3", "second": "SrTiO3"}, "junction": "PbHf₀.₅Sn₀.₅O₃/SrTiO₃ on KNbO₃(001)", "structure": "perovskite", "substrate": "KNbO₃", "face": "(001)", "method": {"program": "dft", "version": "0.2.0 for most permittivities and relaxations of superlattices", "settings": "PAW at 520 eV. Each layer is relaxed in r²SCAN as a strained bulk crystal. Its band edges are those of a dielectric-dependent hybrid, which is PBE0 with its share of exact exchange set once to the inverse of the layer's electronic permittivity in r²SCAN. r²SCAN adds the shifts from a finer k-mesh and from spin–orbit coupling. The potentials at the atoms of an r²SCAN superlattice line up the two layers, whose middles are held while the interfaces relax, and the barriers are the mean of its two interfaces'."}, "check_against_measurements": {"summary": "The barrier for holes was compared with five measured junctions (Schafranek et al., 2011; Treske et al., 2015; Baniecki et al., 2017; Kim et al., 2019; Hoffmann et al., 2026), which are too few for a verdict. Two of the five are photoemission values that their authors think 0.3 and 0.4 eV too small, and two more junctions were left out since laboratories disagree. Its mean error was 0.58 eV in a value, more than the measured values' mean size of 0.34 eV, and 0.43 eV in a change between two junctions, which beats predicting no change (0.73 eV) only through one of the five. Two barriers calculated as 1.1 eV were measured as 0.16 and 0.30 eV, and one calculated as −0.54 eV as 0.15 eV. HSE06, which hadn't been chosen beforehand, did better on the same five, with 0.37 eV in a value and 0.16 eV in a change. The barrier for electrons did worse than predicting no change, with a mean error of 1.2 eV on six junctions, whose values were derived from valence offsets and gaps, or from tunnelling fits that their authors call underestimates (Kim et al., 2017 and 2019; Cho et al., 2021). Alloys and the gaps are unchecked.", "properties": {"barrier for holes": {"bar": "missed, with too few cases, an error in a change of 0.43 eV, against a bar of 0.35 and 0.73 for predicting no change, and an error in a value of 0.58 eV, against a bar of 0.17", "least_change_taken_as_resolved": "0.75 eV"}}, "failed": {"barrier for electrons": "an error in a change of 0.83 eV, against a bar of 0.13 and 0.27 for predicting no change"}}, "warnings": "An alloy is one small ordered cell, the interfaces are undoped, and the atoms don't vibrate. Whether a layer could be grown, or would relax its strain, separate or take another structure, is untested. Each bulk layer keeps a centre of inversion, so a ferroelectric is calculated unpolarised. The superlattice's free planes can polarise. In five junctions with a titanate, barring their moves in the plane changed the r²SCAN line-up by up to 0.05 eV. Relaxed in the DFT code's r²SCAN, eleven alloys' lattice constants lay from 0.1% below to 0.8% above the interpolated ones, so an alloy's strains can be out by that much. Two B cations in equal amounts are in rock-salt order, whose gap may be far from a random alloy's. The layers share an AO plane at one interface and a BO₂ plane at the other, and the barriers are the mean of the two. Those planes leave no charge even where the cations' valences differ, so any electron gas is left out.", "definitions": "The barrier for electrons is the second layer's conduction edge less the first's, and that for holes is the first's valence edge less the second's. Of the four methods, the last is the result, and the only one that the check against measurements speaks of. The substrate only sets the lattice in the plane. Strain is positive under tension, against a lattice that in an alloy is interpolated linearly between calculated ones.", "barriers_from_the_first_layer_into_the_second_eV": {"r²SCAN": {"electrons": -0.684, "holes": 0.157}, "HSE06": {"electrons": -0.401, "holes": 0.377}, "dielectric-dependent hybrid": {"electrons": -0.453, "holes": 0.31}, "that hybrid with spin–orbit coupling": {"electrons": -0.121, "holes": 0.297}}, "calculated_alignment": "staggered (type II)", "layers": [{"material": "PbHf₀.₅Sn₀.₅O₃", "is_an_ordered_model_of_an_alloy": true, "strains_along_the_cell_vectors_in_the_plane_percent": [-2.32, -2.32], "principal_strains_in_the_plane_percent": [-2.32, -2.32], "strain_along_the_growth_percent": 2.4, "mean_bonds_A": {"Hf–O": 2.07, "Sn–O": 2.054}, "mean_B_O_B_angles_degrees": {"in the plane": 157.1, "across the plane": 167.5}, "electronic_permittivity_r2scan": 5.63, "share_of_exact_exchange": 0.178, "orbitals_of_the_edges_r2scan": {"valence": {"O 2p": 0.731, "Pb 6s": 0.252, "Pb 6p": 0.008}, "conduction": {"O 2s": 0.157, "O 2p": 0.048, "Hf 5d": 0.033, "Pb 6p": 0.756}}, "gap_eV": {"r²SCAN": 2.746, "HSE06": 3.326, "dielectric-dependent hybrid": 3.502, "that hybrid with spin–orbit coupling": 3.179}, "structure_before_relaxing_A": {"symbols": ["O", "O", "O", "O", "O", "O", "O", "O", "O", "O", "O", "O", "Hf", "Sn", "Sn", "Hf", "Pb", "Pb", "Pb", "Pb"], "cell": [[5.652, 0.0, 0.0], [0.0, 5.652, 0.0], [0.0, 0.0, 8.298858]], "positions": [[1.2717, 1.5543, -0.207462], [4.0977, 1.2717, 0.207462], [1.5543, 4.3803, -0.207462], [4.3803, 4.0977, 0.207462], [0.282612, 0.0, 2.074714], [2.543388, 2.826, 2.074714], [1.5543, 1.2717, 4.356891], [4.3803, 1.5543, 3.941967], [1.2717, 4.0977, 4.356891], [4.0977, 4.3803, 3.941967], [-0.282612, 0.0, 6.224143], [3.108612, 2.826, 6.224143], [0.0, 0.0, 0.0], [2.826, 2.826, 0.0], [0.0, 0.0, 4.149429], [2.826, 2.826, 4.149429], [2.826, 0.0, 2.074714], [0.0, 2.826, 2.074714], [2.826, 0.0, 6.224143], [0.0, 2.826, 6.224143]]}, "structure_after_relaxing_A": {"symbols": ["O", "O", "O", "O", "O", "O", "O", "O", "O", "O", "O", "O", "Hf", "Sn", "Sn", "Hf", "Pb", "Pb", "Pb", "Pb"], "cell": [[5.652, 0.0, 0.0], [0.0, 5.652, 0.0], [0.036906, -0.038525, 8.37965]], "positions": [[1.189709, 1.649235, 8.215747], [3.950502, 1.141219, 0.002133], [1.738403, 4.472255, 8.377517], [4.499196, 3.96424, 0.163903], [0.173938, 0.150398, 2.097508], [2.670514, 2.656339, 2.092317], [1.691649, 1.118977, 4.353727], [4.54595, 1.665518, 4.187692], [1.142955, 3.947957, 4.191958], [3.997257, 4.494498, 4.025922], [5.514967, -0.188924, 6.282142], [3.018391, 2.957136, 6.287333], [0.0, -0.0, 0.0], [2.826, 2.826, 0.0], [0.018453, -0.019263, 4.189825], [2.844453, 2.806737, 4.189825], [2.783743, 0.039586, 2.072214], [0.06071, 2.767151, 2.117611], [2.905163, -0.078112, 6.307436], [-0.023805, 2.846323, 6.262039]]}}, {"material": "SrTiO₃", "is_an_ordered_model_of_an_alloy": false, "strains_along_the_cell_vectors_in_the_plane_percent": [2.32, 2.32], "principal_strains_in_the_plane_percent": [2.32, 2.32], "strain_along_the_growth_percent": -1.43, "mean_bonds_A": {"Ti–O": 1.977}, "mean_B_O_B_angles_degrees": {"in the plane": 174.3, "across the plane": 171.2}, "electronic_permittivity_r2scan": 5.7, "share_of_exact_exchange": 0.175, "orbitals_of_the_edges_r2scan": {"valence": {"O 2p": 0.998}, "conduction": {"O 2p": 0.008, "Ti 3d": 0.992}}, "gap_eV": {"r²SCAN": 2.219, "HSE06": 3.301, "dielectric-dependent hybrid": 3.359, "that hybrid with spin–orbit coupling": 3.355}, "structure_before_relaxing_A": {"symbols": ["O", "O", "O", "O", "O", "O", "O", "O", "O", "O", "O", "O", "Ti", "Ti", "Ti", "Ti", "Sr", "Sr", "Sr", "Sr"], "cell": [[5.652, 0.0, 0.0], [0.0, 5.652, 0.0], [0.0, 0.0, 7.705364]], "positions": [[1.2717, 1.5543, -0.192637], [4.0977, 1.2717, 0.192637], [1.5543, 4.3803, -0.192637], [4.3803, 4.0977, 0.192637], [0.282596, 0.0, 1.926341], [2.543404, 2.826, 1.926341], [1.2717, 1.5543, 4.045319], [4.0977, 1.2717, 3.660045], [1.5543, 4.3803, 4.045319], [4.3803, 4.0977, 3.660045], [-0.282596, 0.0, 5.779023], [3.108596, 2.826, 5.779023], [0.0, 0.0, 0.0], [2.826, 2.826, 0.0], [0.0, 0.0, 3.852682], [2.826, 2.826, 3.852682], [2.826, 0.0, 1.926341], [0.0, 2.826, 1.926341], [2.826, 0.0, 5.779023], [0.0, 2.826, 5.779023]]}, "structure_after_relaxing_A": {"symbols": ["O", "O", "O", "O", "O", "O", "O", "O", "O", "O", "O", "O", "Ti", "Ti", "Ti", "Ti", "Sr", "Sr", "Sr", "Sr"], "cell": [[5.652, 0.0, 0.0], [0.0, 5.652, 0.0], [0.0, 0.0, 7.700438]], "positions": [[1.412905, 1.413114, 7.600608], [4.238905, 1.412886, 0.09983], [1.413095, 4.239114, 7.600608], [4.239095, 4.238886, 0.09983], [0.147853, 3.4e-05, 1.925109], [2.678147, 2.826034, 1.925109], [1.412905, 1.413114, 3.950049], [4.238905, 1.412886, 3.750389], [1.413095, 4.239114, 3.950049], [4.239095, 4.238886, 3.750389], [5.504147, -3.4e-05, 5.775328], [2.973853, 2.825966, 5.775328], [0.0, 0.0, 0.0], [2.826, 2.826, 0.0], [0.0, 0.0, 3.850219], [2.826, 2.826, 3.850219], [2.821493, -5e-05, 1.925109], [0.004507, 2.82595, 1.925109], [2.830507, 5e-05, 5.775328], [-0.004507, 2.82605, 5.775328]]}}], "superlattice": {"thicknesses_A": {"PbHf₀.₅Sn₀.₅O₃": 23.0, "SrTiO₃": 25.0}, "atoms_held": [1, 3, 6, 8, 11, 14, 17, 20, 23, 26, 29, 31, 34, 36, 39, 42, 45, 48, 51, 53, 56, 59, 63, 66, 70, 73, 76, 79, 82, 85, 89, 92, 95, 98, 102, 105, 108, 111, 115, 118], "structure_before_relaxing_A": {"symbols": ["O", "O", "O", "O", "O", "O", "O", "O", "O", "O", "O", "O", "O", "O", "O", "O", "O", "O", "O", "O", "O", "O", "O", "O", "O", "O", "O", "O", "O", "O", "O", "O", "O", "Hf", "Hf", "Hf", "Sn", "Sn", "Sn", "Sn", "Sn", "Hf", "Hf", "Hf", "Pb", "Pb", "Pb", "Pb", "Pb", "Pb", "Pb", "Pb", "Pb", "Pb", "Pb", "O", "O", "O", "O", "O", "O", "O", "O", "O", "O", "O", "O", "O", "O", "O", "O", "O", "O", "O", "O", "O", "O", "O", "O", "O", "O", "O", "O", "O", "O", "O", "O", "O", "O", "O", "O", "O", "O", "O", "Ti", "Ti", "Ti", "Ti", "Ti", "Ti", "Ti", "Ti", "Ti", "Ti", "Ti", "Ti", "Ti", "Sr", "Sr", "Sr", "Sr", "Sr", "Sr", "Sr", "Sr", "Sr", "Sr", "Sr", "Sr", "Sr"], "cell": [[5.652, 0.0, 0.0], [0.0, 5.652, 0.0], [0.101492, -0.105944, 48.070461]], "positions": [[1.254295, 1.581817, 47.906558], [1.189709, 1.649235, 8.215747], [1.226615, 1.61071, 16.595397], [3.987408, 1.102694, 8.381783], [4.024314, 1.064169, 16.761433], [1.802989, 4.404836, 48.068328], [1.738403, 4.472255, 8.377517], [1.775309, 4.43373, 16.757167], [4.536102, 3.925715, 8.543553], [4.573008, 3.88719, 16.923203], [0.173938, 0.150398, 2.097508], [0.210844, 0.111873, 10.477158], [0.24775, 0.073348, 18.856808], [2.670514, 2.656339, 2.092317], [2.70742, 2.617814, 10.471967], [2.744326, 2.579289, 18.851617], [1.691649, 1.118977, 4.353727], [1.728555, 1.080452, 12.733377], [1.765461, 1.041927, 21.113027], [4.54595, 1.665518, 4.187692], [4.582856, 1.626993, 12.567342], [4.619762, 1.588468, 20.946992], [1.142955, 3.947957, 4.191958], [1.179861, 3.909432, 12.571608], [1.216767, 3.870907, 20.951258], [3.997257, 4.494498, 4.025922], [4.034163, 4.455973, 12.405572], [4.071069, 4.417448, 20.785222], [5.514967, 5.463076, 6.282142], [5.551873, 5.424551, 14.661792], [3.018391, 2.957136, 6.287333], [3.055297, 2.918611, 14.666983], [3.092203, 2.880086, 23.046633], [0.0, 0.0, 0.0], [0.036906, 5.613475, 8.37965], [0.073812, 5.57495, 16.7593], [2.862906, 2.787475, 8.37965], [2.899812, 2.74895, 16.7593], [0.018453, 5.632737, 4.189825], [0.055359, 5.594212, 12.569475], [0.092265, 5.555687, 20.949125], [2.844453, 2.806737, 4.189825], [2.881359, 2.768212, 12.569475], [2.918265, 2.729687, 20.949125], [2.783743, 0.039586, 2.072214], [2.820649, 0.001061, 10.451864], [2.857555, -0.037464, 18.831514], [0.06071, 2.767151, 2.117611], [0.097616, 2.728626, 10.497261], [0.134522, 2.690101, 18.876911], [2.905163, 5.573888, 6.307436], [2.942069, 5.535363, 14.687086], [5.628195, 2.846323, 6.262039], [5.665101, 2.807798, 14.641689], [0.050007, 2.769273, 23.021339], [1.514397, 1.30717, 24.869317], [1.514397, 1.30717, 32.569755], [1.514397, 1.30717, 40.270193], [4.340396, 1.306942, 25.068977], [4.340396, 1.306942, 32.769415], [4.340397, 1.306942, 40.469853], [4.238905, 1.412886, 0.09983], [1.514587, 4.13317, 24.869317], [1.514586, 4.13317, 32.569755], [1.514587, 4.13317, 40.270193], [4.340586, 4.132942, 25.068977], [4.340586, 4.132942, 32.769415], [4.340587, 4.132942, 40.469853], [4.239095, 4.238886, 0.09983], [0.249345, 5.54609, 26.894256], [0.249344, 5.54609, 34.594694], [0.249345, 5.54609, 42.295132], [2.779639, 2.72009, 26.894256], [2.779639, 2.72009, 34.594694], [2.779639, 2.72009, 42.295132], [1.514397, 1.30717, 28.919196], [1.514397, 1.30717, 36.619634], [1.514397, 1.30717, 44.320072], [4.340396, 1.306942, 28.719536], [4.340396, 1.306942, 36.419974], [4.340396, 1.306942, 44.120412], [1.514587, 4.13317, 28.919196], [1.514586, 4.13317, 36.619634], [1.514587, 4.13317, 44.320072], [4.340586, 4.132942, 28.719536], [4.340586, 4.132942, 36.419974], [4.340586, 4.132942, 44.120412], [5.605638, 5.546022, 23.044037], [5.605638, 5.546022, 30.744475], [5.605638, 5.546022, 38.444913], [5.605638, 5.546022, 46.145351], [3.075344, 2.720022, 30.744475], [3.075345, 2.720022, 38.444913], [3.075345, 2.720022, 46.145351], [0.101491, 5.546056, 24.969147], [0.101491, 5.546056, 32.669585], [0.101491, 5.546056, 40.370023], [2.927492, 2.720056, 24.969147], [2.927492, 2.720056, 32.669585], [2.927492, 2.720056, 40.370023], [2.826, 2.826, 0.0], [0.101491, 5.546056, 28.819366], [0.101491, 5.546056, 36.519804], [0.101491, 5.546056, 44.220242], [2.927492, 2.720056, 28.819366], [2.927492, 2.720056, 36.519804], [2.927492, 2.720056, 44.220242], [2.922984, 5.546006, 26.894256], [2.922984, 5.546006, 34.594694], [2.922985, 5.546006, 42.295132], [0.105998, 2.720006, 26.894256], [0.105998, 2.720006, 34.594694], [0.105998, 2.720006, 42.295132], [2.931998, 5.546106, 23.044037], [2.931998, 5.546106, 30.744475], [2.931998, 5.546106, 38.444913], [2.931998, 5.546106, 46.145351], [0.096985, 2.720106, 30.744475], [0.096985, 2.720106, 38.444913], [5.748985, 2.720106, 46.145351]]}, "structure_after_relaxing_A": {"symbols": ["O", "O", "O", "O", "O", "O", "O", "O", "O", "O", "O", "O", "O", "O", "O", "O", "O", "O", "O", "O", "O", "O", "O", "O", "O", "O", "O", "O", "O", "O", "O", "O", "O", "Hf", "Hf", "Hf", "Sn", "Sn", "Sn", "Sn", "Sn", "Hf", "Hf", "Hf", "Pb", "Pb", "Pb", "Pb", "Pb", "Pb", "Pb", "Pb", "Pb", "Pb", "Pb", "O", "O", "O", "O", "O", "O", "O", "O", "O", "O", "O", "O", "O", "O", "O", "O", "O", "O", "O", "O", "O", "O", "O", "O", "O", "O", "O", "O", "O", "O", "O", "O", "O", "O", "O", "O", "O", "O", "O", "Ti", "Ti", "Ti", "Ti", "Ti", "Ti", "Ti", "Ti", "Ti", "Ti", "Ti", "Ti", "Ti", "Sr", "Sr", "Sr", "Sr", "Sr", "Sr", "Sr", "Sr", "Sr", "Sr", "Sr", "Sr", "Sr"], "cell": [[5.652, 0.0, 0.0], [0.0, 5.652, 0.0], [0.101492, -0.105944, 48.070461]], "positions": [[1.401899, 1.481531, 47.935863], [1.189709, 1.649235, 8.215747], [1.22397, 1.61379, 16.605671], [3.987408, 1.102694, 8.381783], [4.030077, 1.066053, 16.77574], [1.700703, 4.229021, 48.028865], [1.738403, 4.472255, 8.377517], [1.783211, 4.438767, 16.74065], [4.536102, 3.925715, 8.543553], [4.580123, 3.881017, 16.917289], [0.210103, 0.065768, 2.148898], [0.210844, 0.111873, 10.477158], [0.266255, 0.035105, 18.858232], [2.64419, 2.701426, 2.076738], [2.70742, 2.617814, 10.471967], [2.732395, 2.613693, 18.848137], [1.708367, 1.112066, 4.350278], [1.728555, 1.080452, 12.733377], [1.788114, 1.016696, 21.121396], [4.552237, 1.674663, 4.154432], [4.582856, 1.626993, 12.567342], [4.633272, 1.595657, 20.884897], [1.124263, 3.929165, 4.22303], [1.179861, 3.909432, 12.571608], [1.232334, 3.88015, 21.01449], [3.985992, 4.512471, 4.026042], [4.034163, 4.455973, 12.405572], [4.049178, 4.437291, 20.856985], [5.511424, 5.47783, 6.286859], [5.551873, 5.424551, 14.661792], [3.025969, 2.952066, 6.284977], [3.055297, 2.918611, 14.666983], [3.084789, 2.784451, 23.030643], [-0.000579, 0.024416, 0.091427], [0.036906, 5.613475, 8.37965], [0.076286, 5.571368, 16.75835], [2.862906, 2.787475, 8.37965], [2.901289, 2.749146, 16.75884], [0.023576, 5.63704, 4.212459], [0.055359, 5.594212, 12.569475], [0.090908, 5.541458, 20.946242], [2.846219, 2.815086, 4.17582], [2.881359, 2.768212, 12.569475], [2.9166, 2.722611, 20.946973], [2.804235, 0.077896, 2.072317], [2.820649, 0.001061, 10.451864], [2.856217, -0.05086, 18.857754], [0.082144, 2.834773, 2.109734], [0.097616, 2.728626, 10.497261], [0.140352, 2.68734, 18.862567], [2.901771, 5.575868, 6.311192], [2.942069, 5.535363, 14.687086], [5.623867, 2.839082, 6.265906], [5.665101, 2.807798, 14.641689], [0.039973, 2.536465, 23.044654], [1.512119, 1.372181, 24.886202], [1.514397, 1.30717, 32.569755], [1.530798, 1.339391, 40.253759], [4.27572, 1.318687, 25.08478], [4.340396, 1.306942, 32.769415], [4.334707, 1.35061, 40.470567], [4.027125, 1.273363, 0.112671], [1.54291, 4.226179, 24.900423], [1.514586, 4.13317, 32.569755], [1.497221, 4.166041, 40.272919], [4.380467, 4.156579, 25.105231], [4.340586, 4.132942, 32.769415], [4.347306, 4.177827, 40.484667], [4.353586, 4.027271, 0.192374], [0.249915, 5.621, 26.893858], [0.249344, 5.54609, 34.594694], [0.267677, 5.569287, 42.292949], [2.766976, 2.785111, 26.899205], [2.779639, 2.72009, 34.594694], [2.758271, 2.692531, 42.298683], [1.506386, 1.370201, 28.929012], [1.514397, 1.30717, 36.619634], [1.474515, 1.29598, 44.359023], [4.292318, 1.321765, 28.719353], [4.340396, 1.306942, 36.419974], [4.336502, 1.263, 44.126478], [1.517167, 4.197707, 28.925802], [1.514586, 4.13317, 36.619634], [1.551384, 4.121299, 44.312205], [4.384425, 4.147229, 28.715609], [4.340586, 4.132942, 36.419974], [4.337944, 4.08438, 44.069562], [5.578081, 5.653557, 23.033883], [5.598712, 5.580256, 30.745787], [5.605638, 5.546022, 38.444913], [5.569273, 5.444993, 46.118376], [3.078485, 2.757501, 30.746551], [3.075345, 2.720022, 38.444913], [3.106592, 2.728526, 46.166151], [0.10283, 5.393247, 24.974133], [0.101491, 5.546056, 32.669585], [0.101451, 5.448952, 40.370418], [2.914338, 2.591151, 24.974031], [2.927492, 2.720056, 32.669585], [2.92519, 2.618019, 40.376427], [2.841089, 2.85456, 0.04991], [0.101596, 5.412789, 28.818272], [0.101491, 5.546056, 36.519804], [0.097219, 5.673994, 44.215457], [2.919551, 2.586953, 28.818742], [2.927492, 2.720056, 36.519804], [2.936338, 2.853148, 44.231025], [2.916648, 5.438085, 26.911162], [2.922984, 5.546006, 34.594694], [2.918496, 5.555982, 42.290338], [0.100349, 2.602243, 26.897631], [0.105998, 2.720006, 34.594694], [0.112842, 2.726919, 42.287109], [2.932367, 5.459358, 23.081124], [2.935476, 5.495809, 30.762206], [2.931998, 5.546106, 38.444913], [2.92331, 5.64605, 46.132101], [0.089752, 2.670068, 30.760674], [0.096985, 2.720106, 38.444913], [5.754543, 2.809568, 46.125189]]}}, "run_times": ["r²SCAN relaxation of a strained layer in the DFT code, 4 runs (20 atoms): 23 to 81 s each on 16 vCPUs (AMD EPYC, Intel Xeon).", "r²SCAN bands and permittivity of a strained layer in the DFT code, 2 runs (20 atoms): 81 to 276 s each on 16 vCPUs (Intel Xeon).", "r²SCAN, HSE06, dielectric-dependent hybrid and spin–orbit levels of a strained layer in the DFT code, 2 runs (20 atoms): 154 to 216 s each on 16 vCPUs (AMD EPYC).", "r²SCAN relaxation of the superlattice (120 atoms): 417 s on 16 vCPUs (Intel Xeon)."]}